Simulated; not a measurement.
{"formula": "CaRh2RuO6", "space_group": "R3", "property": "orbital make-up of the electronic states", "method": {"name": "r²SCAN, with Löwdin's projections of the states", "program": "our DFT code", "known_error": "In our tests on 61 crystals, our DFT code and VASP agreed within 0.05 eV on a centre and 1 point on a share nine times in ten, but another choice of orbitals often changes a share by 10 to 60% of itself, and typically moves a centre by 0.1 eV, or by 0.3 for an early metal's d and 0.7 for a metal's p."}, "notes": ["Our DFT code projects the states on free atoms' orbitals, made orthogonal by Löwdin's method, and our own script averages over energy, so counts and shares are approximate.", "A shell's centre is the mean energy of the middle 80% of its filled states, over all its element's atoms, and its marks are the means around their 10% and 90% points. Its count includes its share of the bonds, so a formally empty shell has one too.", "What a shell has below the lowest energy that is counted, as in the 2s bands of N, O and F, is left out, so its count can be short.", "Energies are from the valence-band top, and states are counted down to −12 eV. A shell may have gaps between its marks, so its centre is a mean and needn't be a level. Weight in a distant band can pull a mark far out, and the centre too.", "The shares of the highest filled and the lowest empty state are means over any states that are degenerate with them. Those within 0.3 eV can differ, since a flatter band nearby can outweigh that state.", "The rest of the states lies in shells that aren't named, such as most elements' outer s, or in no orbital, as between the atoms. Most metals' empty p shells aren't projected on, so their neighbours' counts and shares take in part of that weight.", "The empty d shell of Ca is projected on for the shares, and not for the counts.", "The d shell of Ca is wide enough to take in part of the neighbours' states, so its weight in the filled states can be too high.", "The remaining notes are on the crystal's structure and ground state.", "r²SCAN can choose the wrong magnetic order, or give one to a crystal that really has none."], "caution": "The crystal's structure or ground state is in some doubt; see the notes after the results.", "values": {"filled_shells": {"Rh 4d": {"electrons_per_atom": 7.3, "centre_eV": -2.94, "lower_mark_eV": -6.8, "upper_mark_eV": -0.8}, "Ru 4d": {"electrons_per_atom": 5.9, "centre_eV": -3.75, "lower_mark_eV": -7.2, "upper_mark_eV": -0.5}, "O 2p": {"electrons_per_atom": 4.9, "centre_eV": -4.82, "lower_mark_eV": -7.1, "upper_mark_eV": -1.8}}, "shares_within_0.3_eV_of_the_valence_band_top_percent": {"Ru 4d": 47, "O 2p": 27, "Rh 4d": 22, "Ca 3d": 1, "the rest": 3}, "shares_within_0.3_eV_of_the_conduction_band_bottom_percent": {"Ru 4d": 54, "O 2p": 23, "Rh 4d": 19, "Ca 3d": 1, "the rest": 4}, "shares_of_the_highest_filled_state_percent": {"Ru 4d": 54, "O 2p": 29, "Rh 4d": 13, "Ca 3d": 1, "the rest": 3}, "shares_of_the_lowest_empty_state_percent": {"Ru 4d": 47, "Rh 4d": 28, "O 2p": 21, "the rest": 4}, "other_spins_edge_below_the_valence_band_top_eV": 0.34, "other_spins_edge_above_the_conduction_band_bottom_eV": 0.6, "top_and_bottom_have_opposite_spins": false}, "structure": {"cell": {"a": 5.267, "c": 14.189}, "sites": [["Ca", "3a", 0, 0, 0], ["Rh", "3a", 0, 0, 0.2047], ["Rh", "3a", 0, 0, 0.7134], ["Ru", "3a", 0, 0, 0.5162], ["O", "9b", 0.0156, 0.3418, 0.7864], ["O", "9b", 0.0694, 0.7043, 0.2747]], "relaxed_in": "r²SCAN", "starting_structure": "a calculated one from the Alexandria database"}, "ground_state": {"method": "r²SCAN", "program": "our DFT code", "energy_above_hull_meV_per_atom": 107, "magnetic_order": "ferromagnetic", "kind_of_order_is_decided_in_this_method": false}, "notes_on_the_results": {"notes": ["The remaining notes are on the crystal's structure and ground state.", "The magnetic order is undecided, since an order that lay near or below parallel spins in rougher runs has no final run on this structure.", "A distortion to a lower symmetry shifts atoms by up to 0.04 Å, which is averaged out in the structure that is given.", "Without a U, the gap in r²SCAN of a compound with moments on an open d shell can be several times too narrow.", "The ground state leaves out spin–orbit coupling, which is strong on Ru, and can change or remove the moments, and with them the order and any gap."]}, "run_times": {"this_property": ["Our DFT code, r²SCAN single point with density of states, 2 runs (40 atoms, 128 k-points, 780-point k-mesh for the density of states, spin-polarised): 33 to 36 min each on 16 vCPUs (Intel Xeon).", "Of these, the runs added for the analysis of the shells (methods run: r²SCAN) used 9.6 vCPU-hours.", "Of these, the runs added for the analysis of the band edges (methods run: r²SCAN) used 8.8 vCPU-hours.", "A calculation may also rest on runs that weren't added for it."]}}